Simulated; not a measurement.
{"formula": "C13H20O2", "space_group": "Cc", "property": "band gap", "method": {"name": "HSE06, without phonons or spin–orbit coupling, but for the values that name the coupling", "program": "dft", "known_error": "In our tests on crystals of molecules or rare-gas atoms, HSE06's gap was 2 to 4.6 eV narrower than our G₀W₀'s and 3.8 narrower than one measured band gap, though 0.3 above one edge of absorption."}, "notes": ["Coordinates of k are in the reciprocal axes of the conventional cell."], "values": {"band_gap_eV": 5.75, "gap_type": "direct", "valence_top_at": "Γ", "conduction_bottom_at": "Γ", "least_direct_gap_eV": 5.75, "band_gap_with_spin_orbit_eV": 5.75}, "structure": {"cell": {"a": 7.607, "b": 15.07, "c": 10.067, "beta": 95.94}, "sites": [["C", "4a", 0, 0.0128, 0], ["C", "4a", 0.0161, 0.1925, 0.8211], ["C", "4a", 0.0331, 0.1528, 0.1276], ["C", "4a", 0.0758, 0.3888, 0.347], ["C", "4a", 0.082, 0.0577, 0.103], ["C", "4a", 0.089, 0.4677, 0.9815], ["C", "4a", 0.1736, 0.4441, 0.4572], ["C", "4a", 0.2087, 0.3815, 0.5785], ["C", "4a", 0.2255, 0.0191, 0.1976], ["C", "4a", 0.3235, 0.222, 0.5613], ["C", "4a", 0.3612, 0.3196, 0.5418], ["C", "4a", 0.3588, 0.4471, 0.4048], ["C", "4a", 0.3716, 0.3461, 0.3942], ["H", "4a", 0.0344, 0.0563, 0.485], ["H", "4a", 0.0391, 0.4278, 0.2566], ["H", "4a", 0.0764, 0.4273, 0.8907], ["H", "4a", 0.0896, 0.3441, 0.5947], ["H", "4a", 0.145, 0.1738, 0.8702], ["H", "4a", 0.1687, 0.4303, 0.0591], ["H", "4a", 0.1913, 0.2522, 0.179], ["H", "4a", 0.1911, 0.0205, 0.3006], ["H", "4a", 0.2033, 0.2021, 0.4997], ["H", "4a", 0.2487, 0.4188, 0.67], ["H", "4a", 0.2529, 0.0495, 0.672], ["H", "4a", 0.3048, 0.2091, 0.6657], ["H", "4a", 0.3465, 0.0582, 0.1963], ["H", "4a", 0.3527, 0.4787, 0.3064], ["H", "4a", 0.4329, 0.1811, 0.535], ["H", "4a", 0.4579, 0.1435, 0.8784], ["H", "4a", 0.4568, 0.0236, 0.5127], ["H", "4a", 0.5088, 0.2351, 0.319], ["H", "4a", 0.5051, 0.3415, 0.7329], ["H", "4a", 0.5023, 0.3316, 0.2182], ["O", "4a", 0.1809, 0.2074, 0.1085], ["O", "4a", 0.2032, 0.3223, 0.3193]], "relaxed_in": "r²SCAN+rVV10", "starting_structure": "a measured one from the Crystallography Open Database"}, "ground_state": {"method": "r²SCAN+rVV10", "program": "dft", "energy_above_hull_meV_per_atom": 128, "band_gap_eV": 4.74, "magnetic_order": "none"}, "notes_on_the_results": {"notes": ["The conduction bands are as low at the zone-boundary point k = (0.5, 0.5, 0), to within 0.01 eV.", "Spin–orbit coupling doesn't change the gap in r²SCAN on this structure, and so is taken not to change HSE06's."]}, "run_times": {"this_property": ["HSE06 single point with band energies (70 atoms, 12 k-points, bands at 4 k-points): 42 s on 16 vCPUs (AMD EPYC).", "r²SCAN single point, 2 runs (70 atoms): 13 s (80 k-points) and 14 s (18 k-points) on 16 vCPUs.", "r²SCAN single point with band energies, 2 runs (70 atoms, 18 k-points): 15 s (bands at 5 k-points) and 33 s (bands at 45 k-points) on 16 vCPUs (Intel Xeon).", "r²SCAN+SOC single point with band energies (70 atoms, 18 k-points, with a search for the band edges over many further k-points): 3.5 min on 16 vCPUs (Intel Xeon).", "Together these used 87 vCPU-minutes.", "Of these, the runs added for a study of the band edges with spin–orbit coupling (methods run: r²SCAN, r²SCAN+SOC) used 76 vCPU-minutes.", "A calculation may also rest on runs that weren't added for it."]}}